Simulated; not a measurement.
{"step": "AlCpCl* → AlCl* + (Cp)*", "abbreviations": {"Cp": "cyclopentadienyl, C5H5"}, "face": "IrAl(110)", "about": "Part of a network of reactions for the thermal atomic layer deposition of IrAl on itself. The slab was cut from the crystal at rev-vdW-DF2's lattice (a = 3.006 Å), and is 6.5 Å thick, with its lowest 50% of atoms held and Al and Ir outermost. In rev-vdW-DF2 it had the lowest surface energy, by only 1 to 3%, of 8 endings of 5 low-index faces that aren't polar, each in its smallest cell, at chemical potentials midway between those of the film's equilibria with its two neighbouring solids. In rev-vdW-DF2's tests of this slab with Cl, CO and an adatom, a finer k-mesh than the energies' moved an energy of adsorption by up to 0.04 eV (2.2%), a wider cell (where the site was the same) by 0.02 eV (1.0%), and more held layers by 0.08 eV (4.1%), where the percentages are of those energies' mean size.", "method": "Plane-wave PAW DFT in our DFT code. rev-vdW-DF2 made the structures and vibrations, from starts that learned potentials proposed, and r²SCAN+rVV10, optB88-vdW and RPBE are single points on those structures. optB88-vdW is close kin to rev-vdW-DF2, so their agreement shows little, and RPBE has no dispersion, so it binds large fragments too weakly. A star marks what is adsorbed. Each fragment is alone in its cell on a clean face, where a film that grows is crowded and rough. Energies are electronic, with no zero-point energy unless they say so. The slab is Al32Ir32, with its lowest 32 atoms held, in a cell of 1.02 nm² by 22.5 Å, with a dipole correction. Its k-mesh is 2×2 shifted for structures and 3×3 for energies, which are extrapolated from a Gaussian smearing of 0.2 eV. Each energy had a search for lower electronic states. rev-vdW-DF2's also tested for a magnet, and the other methods have spin only where it found one. Wavenumbers are with the slab held still, so by the reduced mass the stretch of a bond to one of its atoms is too low, by up to about half where that atom is much the lighter. Reactants and products are each at their lowest found, and apart, from runs that aren't among those timed here. Atoms count as bonded within 1.22 times the sum of their covalent radii plus 0.1 Å, and hollows of different stacking aren't told apart.", "search": "The learned potential PET-MAD began 32 scans, and refined the lowest, which it also tried at 24 other places. Another learned potential climbed from 32 copies of the lowest tops. DFT tried 2 of the lowest paths, and a lower one may exist. Moves between sites and conformers are taken to be faster than the step. One calculator jumped between all these structures, which is the likely cause of any warning on its trajectory's energy.", "known_errors": ["Against 15 barriers of small molecules on Ru, Rh, Ir and NiAl, derived from measurements (three are those of functionals that match molecular beams, one of them RPBE), the mean absolute error was 0.41 eV (46% of the mean size) in rev-vdW-DF2, 0.50 (55%) in r²SCAN+rVV10, 0.35 (39%) in optB88-vdW and 0.16 (18%) in RPBE. On average rev-vdW-DF2 put the 7 from the gas 0.56 eV (77%) too low, the 5 splittings on the surface 0.29 eV (31%) too low and the 3 recombinations 0.28 eV (22%) too high. In rev-vdW-DF2, 29 differences between them of over 0.2 eV (0.87 on average) were 58% off, and 86% had the right sign. So rev-vdW-DF2 missed our pass mark (0.2 eV and 25%, with differences under 50% off and 85% right in sign). RPBE met it. Trends between faces are barely tested. No measured case had a halogen, a precursor or a large ligand, or was on Mo or a silicide.", "In all 26 whole reactions that were checked against tabulated enthalpies (of metal halides, carbonyls and RuO₄), all four methods put the way from the gaseous precursor to the film too far uphill, by a mean 1.6 to 1.9 eV a molecule (47% to 57% of the mean size). Their spread doesn't show this error, and how it's shared among the steps is unknown.", "A random 162 steps were searched again on PET-MAD alone, about three times as hard and from another seed. In rev-vdW-DF2 its top was over 0.1 eV lower (about 14% of a typical barrier) in 24, and that much higher in 11. Only 10 of the lower ones were converged saddles that lead to the products, and those were at most 0.5 eV lower.", "As a test of the program alone, VASP made r²SCAN+rVV10 single points on the same structures for 1099 steps of smaller fragments without spin. Its barriers differed from our DFT code's by a mean 0.004 eV (0.6% of their mean size), and by at most 0.03."], "outcome": "The top is a saddle that was converged on DFT's forces, with a negative curvature along its mode. DFT relaxations from its two sides gave the structures before and after it. Those could stop at 0.05 eV/Å, so either may be a shelf and no true minimum.", "top_above_the_reactants_eV": {"rev-vdW-DF2": 0.44, "r²SCAN+rVV10": 0.56, "optB88-vdW": 0.38, "RPBE": 0.36, "range": "0.20 eV, 46% of their mean size (0.18 eV without RPBE)"}, "reaction_energy_eV": {"rev-vdW-DF2": 0.22, "r²SCAN+rVV10": 0.35, "optB88-vdW": 0.14, "RPBE": 0.05, "range": "0.30 eV, 158% of their mean size (0.21 eV without RPBE)", "signs": "agree"}, "rates": {"about": "By transition-state theory, at kT/h over the highest in free energy of the top and the two sides, with no tunnelling, diffusion or count of equivalent paths. Where two fragments meet, a constant is per site, and is to be multiplied by both coverages. The adsorbate's atoms vibrate harmonically on a rigid slab, with imaginary modes and those under 50 cm⁻¹ raised to that, which understates the entropy of what is loosely bound.", "°C": [200, 300, 400], "forward": {"rev-vdW-DF2_zero_point_change_to_the_top_eV": -0.02, "rev-vdW-DF2_prefactor_over_the_top_at_300_°C_per_s": "1.8e+13", "log10_rate_constant_per_s": {"rev-vdW-DF2": [8.7, 9.6, 10.2], "r²SCAN+rVV10": [7.5, 8.6, 9.3], "optB88-vdW": [9.4, 10.2, 10.7], "RPBE": [9.6, 10.3, 10.8], "range": [2.1, 1.7, 1.5], "range_without_RPBE": [1.9, 1.6, 1.4]}}, "backward": {"rev-vdW-DF2_zero_point_change_to_the_top_eV": -0.02, "rev-vdW-DF2_prefactor_over_the_top_at_300_°C_per_s": "2.1e+12", "log10_rate_constant_per_s": {"rev-vdW-DF2": [10.2, 10.6, 10.8], "r²SCAN+rVV10": [10.4, 10.7, 11.0], "optB88-vdW": [10.0, 10.4, 10.7], "RPBE": [9.2, 9.8, 10.2], "range": [1.2, 0.9, 0.8], "range_without_RPBE": [0.4, 0.3, 0.3]}}}, "in_rev-vdW-DF2": {"apart": {"AlCpCl*": "Al to 2 Al and 2 Ir; C to 1 Ir (×4); C to 1 Al", "AlCl*": "Al to 2 Al and 2 Ir", "(Cp)*": "C to 1 Ir (×3); C to 1 Al"}, "along_the_path": {"before": {"eV_against_the_top_on_the_structures_mesh": -0.42, "parting_Al1–C8_Å": 2.17, "bonded": "Al to 2 Al and 2 Ir; C to 1 Ir (×4); C to 1 Al"}, "top": {"eV_against_the_top_on_the_structures_mesh": 0.0, "parting_Al1–C8_Å": 2.57, "bonded": "Al to 2 Al and 2 Ir; C to 1 Ir (×3)"}, "after": {"eV_against_the_top_on_the_structures_mesh": -0.11, "parting_Al1–C8_Å": 3.08, "bonded": "Al to 2 Al and 2 Ir; C to 1 Ir (×2); C to 1 Al and 1 Ir"}}, "at_the_top": {"bonds_to_the_slab_Å": {"Al1–Ir(s)": [2.46, 2.48], "Al1–Al(s)": [2.73, 2.95], "C2–Ir(s)": [2.25], "C4–Ir(s)": [2.24], "C6–Ir(s)": [2.31]}, "own_bonds_Å": {"C2–C4": 1.5, "C4–C6": 1.45, "C6–C8": 1.48, "C2–C10": 1.45, "C8–C10": 1.41, "Al1–Cl12": 2.13}, "bader_charge_e": 0.66, "bader_charges_e": {"Al1": 1.97, "C2": -0.11, "C4": -0.16, "C6": -0.11, "C8": -0.32, "C10": -0.06, "Cl12": -0.81}, "work_function_eV": {"clean": 5.22, "with_it": 4.84}, "d_band_centre_of_the_bonded_atoms_when_clean_eV": -1.69, "largest_move_of_a_slab_atom_Å": 0.17, "wavenumbers_cm-1": "167i 53 72 113 140 155 179 196 221 299 347 531 572 594 666 750 800 816 842 892 897 943 952 1012 1034 1037 1221 1254 1282 1334 1393 3037 3038 3057 3091 3105", "structure_Å": "Al1 0.00 0.00 1.76; C2 3.14 -3.28 1.99; H3 3.38 -4.25 2.43; C4 4.20 -2.22 1.92; H5 5.20 -2.42 2.31; C6 3.55 -0.94 2.12; H7 4.08 -0.08 2.52; C8 2.14 -1.21 2.51; H9 1.64 -0.59 3.26; C10 1.94 -2.60 2.45; H11 1.04 -3.12 2.77; Cl12 -0.71 0.38 3.74; Al(s) -1.90 1.31 -0.06; Al(s) 1.60 -1.18 -0.11; Ir(s) 0.74 1.30 -0.19; Ir(s) -1.00 -1.16 -0.18; Ir(s) 2.49 -3.61 -0.13; Ir(s) 4.18 -1.21 -0.08"}}, "doubts": ["Some of these results are doubtful; see the notes after them."], "notes_on_the_results": {"doubts": ["AlCpCl* has a ring that lies on the slab, and holds its Al by only one carbon, so it's well on the way to splitting."]}, "run_times": ["a search for a fragment's poses with the learned potential PET-MAD (76 atoms): 459 s on 16 vCPUs (AMD EPYC).", "a search for a step's saddles with the learned potential PET-MAD (76 atoms): 645 s on 16 vCPUs (Intel Xeon).", "rev-vdW-DF2 search for a saddle and its ends in our DFT code, with the learned potential PET-MAD choosing the steps, 2 runs (76 atoms): 522 to 1,532 s each on 16 vCPUs (Intel Xeon).", "rev-vdW-DF2 relaxation of a slab in our DFT code (64 atoms): 18 s on 16 vCPUs (AMD EPYC).", "rev-vdW-DF2 single point on a slab in our DFT code, with a search for lower electronic states, 3 runs (64 to 76 atoms): 18 to 358 s each on 16 vCPUs (AMD EPYC, Intel Xeon).", "r²SCAN+rVV10 single point on a slab in our DFT code, with a search for lower electronic states, 2 runs (64 to 76 atoms): 67 to 79 s each on 16 vCPUs (AMD EPYC).", "optB88-vdW single point on a slab in our DFT code, with a search for lower electronic states, 2 runs (64 to 76 atoms): 24 to 31 s each on 16 vCPUs (AMD EPYC).", "RPBE single point on a slab in our DFT code, with a search for lower electronic states, 2 runs (64 to 76 atoms): 18 to 60 s each on 16 vCPUs (AMD EPYC, Intel Xeon).", "searches for saddles and their ends with a learned potential, and not DFT (76 atoms): 19 s on one shared H100.", "rev-vdW-DF2 force constants of an adsorbate by finite differences in our DFT code, 2 runs (76 atoms): 511 to 840 s each on 16 vCPUs (Intel Xeon)."]}